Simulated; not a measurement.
{"formula": "Fe4GaAl3", "space_group": "Pmmm", "property": "relaxed structure and formation energy", "method": {"name": "r²SCAN", "program": "dft", "known_error": "On magnetic metals in our tests, it missed measured formation enthalpies by 0.08 eV per atom and volumes by 2% on average. Its competing phases and elements may have used one too. Put on one zero, their energies agreed within 0.13 meV per atom in nine of ten, but about one magnetic run in fifty ended in another state."}, "notes": ["A learned potential took the relaxation's first steps, and DFT finished it. No distortion of lower symmetry was looked for, except any that an order of spins or orbitals brings, so the crystal may be unstable against one.", "The hull is built from a list of measured and predicted phases of these elements, in the same method. Most of those were relaxed by a learned potential and then loosely by DFT, which in a few left the potential's cell as it was.", "In our tests the cohesive energies of 22 transition metals missed by 0.4 eV per atom on average, and a compound carries its elements' errors in proportion.", "The states at the Fermi level are averaged over about 0.1 eV.", "A label such as Fe1 counts that element's sites, in the structure's order.", "The formation energy is relative to ferromagnetic bcc Fe, α-Ga and fcc Al.", "Our list of phases has no other structure of this formula, so none was compared.", "r²SCAN puts the magnetic metals Cr, Fe and Co too low in energy beside many of their compounds, so one that has been made can seem unstable, most of all where that element is among its competing phases. In our tests, the formation energies of CoSb, Co₂P, Zr₂Co, HfCo₂, FeGe, FeSi and Cr₃Si lay about 0.1 to 0.2 eV per atom above measured ones, but those of Pt's alloys with Cr or Fe (CrPt₃, FePt, FePt₃ and Fe₃Pt) lay about as far below.", "r²SCAN can give a metal moments that are too large, or that the real one lacks, and can choose the wrong order."], "caution": "Some of these results are doubtful; see the notes after them.", "structure": {"cell": {"a": 3.732, "b": 3.7, "c": 7.403}, "sites": [["Fe", "1a", 0, 0, 0], ["Fe", "1c", 0, 0, 0.5], ["Fe", "2r", 0, 0.5, 0.2508], ["Ga", "1f", 0.5, 0.5, 0], ["Al", "1h", 0.5, 0.5, 0.5], ["Al", "2s", 0.5, 0, 0.2485]], "relaxed_in": "r²SCAN", "before_relaxation": {"source": "a calculated one from the Alexandria database", "space_group": "Pmmm", "cell": {"a": 2.877, "b": 4.071, "c": 8.148}, "sites": [["Fe", "1a", 0, 0, 0], ["Fe", "1c", 0, 0, 0.5], ["Fe", "2r", 0, 0.5, 0.2469], ["Ga", "1f", 0.5, 0.5, 0], ["Al", "1h", 0.5, 0.5, 0.5], ["Al", "2s", 0.5, 0, 0.2552]]}}, "values": {"formation_energy_eV_per_atom": -0.222, "energy_above_hull_meV_per_atom": 0, "cohesive_energy_eV_per_atom": 4.26, "band_gap_eV": 0.0, "states_at_fermi_level_per_eV_per_atom": 0.22, "unenhanced_sommerfeld_coefficient_mJ_per_K2_per_mol_of_atoms": 0.52, "density_g_per_cm3": 6.08, "volume_Å3_per_atom": 12.78, "magnetic_order": "antiferromagnetic", "kind_of_order_is_decided_in_this_method": true, "net_moment_μB_per_formula_unit": 0.0, "dimensions_of_bonding": 3, "is_polar": false, "nearest_neighbours_Å": {"Fe–Fe": 2.61, "Ga–Al": 2.61, "Fe–Al": 2.62}, "neighbours": {"Fe1": "4 Al at 2.62 Å, 4 Fe at 2.62 Å and 4 Ga at 2.63 Å [cuboctahedron]", "Fe2": "4 Fe at 2.61 Å and 8 Al (4 at 2.63 and 4 at 2.64 Å) [cuboctahedron]", "Fe3": "4 Fe (2 at 2.61 and 2 at 2.62 Å), 6 Al (2 at 2.62 and 4 at 2.63 Å) and 2 Ga at 2.63 Å [cuboctahedron]", "Ga": "4 Al at 2.61 Å and 8 Fe at 2.63 Å [cuboctahedron]", "Al1": "8 Fe (4 at 2.62 and 4 at 2.63 Å) and 4 Al at 2.62 Å [cuboctahedron]", "Al2": "2 Ga at 2.61 Å, 8 Fe (2 at 2.62, 4 at 2.63 and 2 at 2.64 Å) and 2 Al at 2.62 Å [cuboctahedron]"}, "shortest_distances_of_other_pairs_Å": {"Ga–Ga": 3.7}, "lowest_mixture_of_other_formulas": [{"formula": "Fe2Al", "space_group": "P-3m1", "share_of_atoms": 0.425, "formation_energy_eV_per_atom": -0.227, "structure_is_from": "Alexandria"}, {"formula": "Fe3Al4", "space_group": "C2/m", "share_of_atoms": 0.408, "formation_energy_eV_per_atom": -0.251, "structure_is_by_analogy": true}, {"formula": "FeGa3", "space_group": "P4_2/mnm", "share_of_atoms": 0.167, "formation_energy_eV_per_atom": -0.103, "structure_is_from": "the Materials Project"}], "energy_above_that_mixture_meV_per_atom": -6}, "notes_on_the_results": {"notes": ["The crystal's relaxation moved far from the starting structure.", "It has no gap, as the valence and conduction bands overlap, by at least 0.63 eV."]}, "run_times": {"relaxation_and_ground_state": ["The learned potential PET-OMat, first guess at the structure, which DFT may not use (8 atoms): 10 s on 4 vCPUs (AMD EPYC).", "r²SCAN single point, 2 runs (8 atoms, spin-polarised): 2.7 min (96 k-points) and 8.7 min (448 k-points, light settings) on 4 vCPUs (Intel Xeon).", "r²SCAN relaxation, 4 runs (spin-polarised): from 17 s (8 atoms, 360 k-points, 5 steps) to 76 s (8 atoms, 420 k-points, 15 steps) on 4 vCPUs, summing to 2.3 min.", "r²SCAN relaxation, 2 runs (16 atoms, spin-polarised): 4 s (200 k-points, 8 steps) and 5 s (192 k-points, 7 steps) on one H100 GPU.", "r²SCAN single point, 47 runs: from 6 s (8 atoms, 432 k-points, light settings) to 1.7 min (16 atoms, 243 k-points, spin-polarised, light settings) on 4 vCPUs, summing to 21 min.", "r²SCAN single point with band energies, 2 runs (16 atoms, 450 k-points, spin-polarised): 21 s (bands at 222 k-points) and 27 s (bands at 319 k-points) on 16 vCPUs (AMD EPYC).", "r²SCAN single point with band energies (16 atoms, 450 k-points, bands at 319 k-points, spin-polarised): 4 s on one H100 GPU.", "r²SCAN single point with band energies, 2 runs (16 atoms, 450 k-points, spin-polarised): 28 s (bands at 14 k-points) and 90 s (bands at 30 k-points) on 4 vCPUs.", "Together these used 2.7 vCPU-hours and 13 s of an H100."]}}